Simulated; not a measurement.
{"formula": "WSeS", "space_group": "P-6m2", "property": "spin–orbit splittings at the band edges", "method": {"name": "r²SCAN with spin–orbit coupling", "program": "dft", "known_error": "In our tests on 11 semiconductors with no atom heavier than tellurium, r²SCAN's split-off energies were typically 5% under the measured ones (in Carrier and Wei, arXiv:cond-mat/0403409), while its gaps are usually too narrow, and its spin splittings have had only one test against measurement (Sakano et al., arXiv:1205.3005)."}, "notes": ["The bands, and so the gap, were made self-consistent with spin–orbit coupling, with no atom moved.", "The remaining notes are on the crystal's structure and ground state.", "With spin–orbit coupling a gap in r²SCAN+rVV10 is usually too narrow, so it needn't be nearer the real one than the gap without."], "caution": "The crystal's structure or ground state is in some doubt; see the notes after the results.", "structure": {"cell": {"a": 3.232, "c": 12.826}, "sites": [["W", "1a", 0, 0, 0], ["W", "1d", "1/3", "2/3", 0.5], ["Se", "2g", 0, 0, 0.3682], ["S", "2h", "1/3", "2/3", 0.1203]], "relaxed_in": "r²SCAN+rVV10", "starting_structure": "a calculated one from the Alexandria database"}, "values": {"r²SCAN_gap_without_the_coupling_eV": 0.85, "r²SCAN_gap_with_the_coupling_eV": 0.71, "valence_top_at": "K", "conduction_bottom_at": "K", "valence_spin_splitting_meV": 430, "conduction_spin_splitting_meV": 23}, "measured": ["Measured on WSeS (P3m1): optical gap 1.9 eV (film, 1 layer, 0 K, photoluminescence).", "Measured on WSSe (P3m1): optical gap 1.84 eV (film, 1 layer, photoluminescence band centre)."], "ground_state": {"method": "r²SCAN+rVV10", "program": "dft", "energy_above_hull_meV_per_atom": 13, "magnetic_order": "none"}, "notes_on_the_results": {"notes": ["Without the coupling, neither edge is a threefold level that lies clear of the other bands, so no split-off energy is given.", "Spins at the valence edge: the band's two branches lie 428 meV apart, with their spins along [0 0 1]. The edge is a valley away from the k-points at which time reversal makes them meet, so it has no linear coefficient.", "Spins at the conduction edge: the band's two branches lie 23 meV apart, with their spins along [0 0 1]. The edge is a valley away from the k-points at which time reversal makes them meet, so it has no linear coefficient.", "The remaining notes are on the crystal's structure and ground state.", "The crystal's relaxation began in space group P3m1 with 6 atoms in the primitive cell, and ended within 0.03 Å of the higher symmetry of space group P-6m2.", "At its size, the gap in r²SCAN+rVV10 is typically 20 to 40% too narrow, by our tests, and can be under half the real one."]}, "run_times": {"this_property": ["r²SCAN single point, 2 runs (6 atoms): 5 s (98 k-points) and 6 s (432 k-points) on 4 vCPUs (AMD EPYC).", "r²SCAN single point with band energies, 2 runs (6 atoms, 300 k-points): 8 s (bands at 12 k-points) and 14 s (bands at 124 k-points) on 4 vCPUs (AMD EPYC).", "r²SCAN+SOC single point with band energies (6 atoms, 243 k-points, with a search for the band edges over many further k-points): 11 s on 16 vCPUs (AMD EPYC).", "Together these used 5.1 vCPU-minutes."]}}